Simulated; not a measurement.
{"step": "TaBr3* → TaBr2* + Br*", "face": "ε-TaN(10-11)", "about": "Part of a network of reactions for the thermal atomic layer deposition of TaN on itself. The slab was cut from the crystal at rev-vdW-DF2's lattice (a = 5.210, c = 2.913 Å), and is 9.2 Å thick, with its lowest 58% of atoms held and N outermost. In rev-vdW-DF2 it had the lowest surface energy of 12 endings with the film's own formula, of 4 low-index faces that aren't polar, each in its smallest cell. In rev-vdW-DF2's tests of this slab with Cl, CO and an adatom, a finer k-mesh than the energies' moved an energy of adsorption by up to 0.02 eV (0.7%), a wider cell (where the site was the same) by 0.006 eV (0.3%), and more held layers by 0.03 eV (1.1%), where the percentages are of those energies' mean size. Vibrations are taken on a rigid slab, so by the reduced mass the stretch of a bond to one of its N, other than H's, can be a quarter or more too low. The film is taken to be this form of the crystal, though it may grow in another, or be amorphous.", "method": "Plane-wave PAW DFT in our DFT code. rev-vdW-DF2 made the structures and vibrations, from starts that learned potentials proposed, and r²SCAN+rVV10, optB88-vdW and RPBE are single points on those structures. optB88-vdW is close kin to rev-vdW-DF2, so their agreement shows little, and RPBE has no dispersion, so it binds large fragments too weakly. A star marks what is adsorbed. Each fragment is alone in its cell on a clean face, where a film that grows is crowded and rough. Energies are electronic, with no zero-point energy unless they say so. The slab is Ta48N48, with its lowest 56 atoms held, in a cell of 1.12 nm² by 25 Å, with a dipole correction. Its k-mesh is 2×2 shifted for structures and 3×3 shifted for energies, which are extrapolated from a Gaussian smearing of 0.2 eV. Each energy had a search for lower electronic states. rev-vdW-DF2's also tested for a magnet, and the other methods have spin only where it found one. Wavenumbers are with the slab held still, so by the reduced mass the stretch of a bond to one of its atoms is too low, by up to about half where that atom is much the lighter. Reactants and products are each at their lowest found, and apart, from runs that aren't among those timed here. Atoms count as bonded within 1.22 times the sum of their covalent radii plus 0.1 Å, and hollows of different stacking aren't told apart.", "search": "The learned potential PET-MAD began 18 scans and 40 guesses with the bonds half made, and refined the lowest, which it also tried at 24 other places. Another learned potential climbed from 32 copies of the lowest tops. DFT tried 4 of the lowest paths, and a lower one may exist. Moves between sites and conformers are taken to be faster than the step. One calculator jumped between all these structures, which is the likely cause of any warning on its trajectory's energy.", "known_errors": ["Against 15 barriers of small molecules on Ru, Rh, Ir and NiAl, derived from measurements (three are those of functionals that match molecular beams, one of them RPBE), the mean absolute error was 0.41 eV (46% of the mean size) in rev-vdW-DF2, 0.50 (55%) in r²SCAN+rVV10, 0.35 (39%) in optB88-vdW and 0.16 (18%) in RPBE. On average rev-vdW-DF2 put the 7 from the gas 0.56 eV (77%) too low, the 5 splittings on the surface 0.29 eV (31%) too low and the 3 recombinations 0.28 eV (22%) too high. In rev-vdW-DF2, 29 differences between them of over 0.2 eV (0.87 on average) were 58% off, and 86% had the right sign. So rev-vdW-DF2 missed our pass mark (0.2 eV and 25%, with differences under 50% off and 85% right in sign). RPBE met it. Trends between faces are barely tested. No measured case had a halogen, a precursor or a large ligand, or was on Mo or a silicide.", "In all 26 whole reactions that were checked against tabulated enthalpies (of metal halides, carbonyls and RuO₄), all four methods put the way from the gaseous precursor to the film too far uphill, by a mean 1.6 to 1.9 eV a molecule (47% to 57% of the mean size). Their spread doesn't show this error, and how it's shared among the steps is unknown.", "A random 162 steps were searched again on PET-MAD alone, about three times as hard and from another seed. In rev-vdW-DF2 its top was over 0.1 eV lower (about 14% of a typical barrier) in 24, and that much higher in 11. Only 10 of the lower ones were converged saddles that lead to the products, and those were at most 0.5 eV lower.", "As a test of the program alone, VASP made r²SCAN+rVV10 single points on the same structures for 1099 steps of smaller fragments without spin. Its barriers differed from our DFT code's by a mean 0.004 eV (0.6% of their mean size), and by at most 0.03."], "outcome": "The top is a saddle that was converged on DFT's forces, with a negative curvature along its mode. DFT relaxations from its two sides gave the structures before and after it. Those could stop at 0.05 eV/Å, so either may be a shelf and no true minimum.", "top_above_the_reactants_eV": {"rev-vdW-DF2": 0.19, "r²SCAN+rVV10": 0.18, "optB88-vdW": 0.17, "RPBE": 0.18, "range": "0.02 eV, 11% of their mean size (0.02 eV without RPBE)"}, "reaction_energy_eV": {"rev-vdW-DF2": -0.34, "r²SCAN+rVV10": -0.39, "optB88-vdW": -0.37, "RPBE": -0.67, "range": "0.33 eV, 75% of their mean size (0.05 eV without RPBE)", "signs": "agree"}, "rates": {"about": "By transition-state theory, at kT/h over the highest in free energy of the top and the two sides, with no tunnelling, diffusion or count of equivalent paths. Where two fragments meet, a constant is per site, and is to be multiplied by both coverages. The adsorbate's atoms vibrate harmonically on a rigid slab, with imaginary modes and those under 50 cm⁻¹ raised to that, which understates the entropy of what is loosely bound.", "°C": [200, 300, 400], "forward": {"rev-vdW-DF2_zero_point_change_to_the_top_eV": -0.01, "rev-vdW-DF2_prefactor_over_the_top_at_300_°C_per_s": "3.7e+12", "log10_rate_constant_per_s": {"rev-vdW-DF2": [10.6, 11.0, 11.2], "r²SCAN+rVV10": [10.7, 11.0, 11.3], "optB88-vdW": [10.8, 11.1, 11.4], "RPBE": [10.7, 11.1, 11.3], "range": [0.2, 0.1, 0.2], "range_without_RPBE": [0.2, 0.1, 0.2]}}, "backward": {"rev-vdW-DF2_zero_point_change_to_the_top_eV": -0.01, "rev-vdW-DF2_prefactor_over_the_top_at_300_°C_per_s": "2.0e+12", "log10_rate_constant_per_s": {"rev-vdW-DF2": [6.7, 7.7, 8.4], "r²SCAN+rVV10": [6.3, 7.3, 8.1], "optB88-vdW": [6.6, 7.6, 8.3], "RPBE": [3.4, 4.9, 6.1], "range": [3.3, 2.8, 2.3], "range_without_RPBE": [0.4, 0.4, 0.3]}}}, "in_rev-vdW-DF2": {"apart": {"TaBr3*": "Ta to 2 N and 5 Ta; Br to 2 Ta; Br to 1 Ta (×2)", "TaBr2*": "Ta to 2 N and 4 Ta; Br to 1 Ta", "Br*": "Br to 2 Ta"}, "along_the_path": {"before": {"eV_against_the_top_on_the_structures_mesh": -0.19, "parting_Ta1–Br4_Å": 2.69, "bonded": "Ta to 2 N and 5 Ta; Br to 2 Ta; Br to 1 Ta (×2)"}, "top": {"eV_against_the_top_on_the_structures_mesh": 0.0, "parting_Ta1–Br4_Å": 3.3, "bonded": "Ta to 2 N and 5 Ta; Br to 2 Ta (×2); Br to 1 Ta"}, "after": {"eV_against_the_top_on_the_structures_mesh": -0.33, "parting_Ta1–Br4_Å": 4.23, "bonded": "Ta to 2 N and 5 Ta; Br to 2 Ta (×2); Br to 1 Ta"}}, "at_the_top": {"bonds_to_the_slab_Å": {"Ta1–N(s)": [2.05, 2.06], "Ta1–Ta(s)": [2.61, 3.04, 3.4, 3.51, 3.58], "Br2–Ta(s)": [2.74, 3.05], "Br3–Ta(s)": [2.92], "Br4–Ta(s)": [2.71, 3.25]}, "own_bonds_Å": {"Ta1–Br2": 2.75, "Ta1–Br3": 2.58}, "bader_charge_e": -0.31, "bader_charges_e": {"Ta1": 1.5, "Br2": -0.61, "Br3": -0.59, "Br4": -0.61}, "work_function_eV": {"clean": 4.28, "with_it": 4.21}, "d_band_centre_of_the_bonded_atoms_when_clean_eV": 0.89, "largest_move_of_a_slab_atom_Å": 0.25, "wavenumbers_cm-1": "64i 44 55 59 70 91 113 129 141 152 178 207", "structure_Å": "Ta1 0.00 0.00 0.96; Br2 2.03 -1.72 1.66; Br3 -1.89 1.26 2.20; Br4 2.11 2.49 1.44; Ta(s) -1.17 -0.30 -1.35; Ta(s) 0.70 2.33 -0.86; Ta(s) 0.75 -2.92 -0.83; N(s) 0.95 0.27 -0.83; Ta(s) 3.04 -0.36 -0.50; Ta(s) -2.33 2.30 -0.49; N(s) -0.73 -1.77 0.19; Ta(s) 3.01 4.89 -0.55"}}, "run_times": ["a search for a fragment's poses with the learned potential PET-MAD (100 atoms): 493 s on 16 vCPUs (Intel Xeon).", "a search for a step's saddles with the learned potential PET-MAD (100 atoms): 980 s on 16 vCPUs (AMD EPYC).", "rev-vdW-DF2 search for a saddle and its ends in our DFT code, with the learned potential PET-MAD choosing the steps, 2 runs (100 atoms): 562 to 1,443 s each on 16 vCPUs (AMD EPYC, Intel Xeon).", "rev-vdW-DF2 relaxation of a slab in our DFT code (96 atoms): 72 s on 16 vCPUs (AMD EPYC).", "rev-vdW-DF2 single point on a slab in our DFT code, with a search for lower electronic states, 3 runs (96 to 100 atoms): 51 to 2,310 s each on 16 vCPUs (Intel Xeon).", "r²SCAN+rVV10 single point on a slab in our DFT code, with a search for lower electronic states, 2 runs (96 to 100 atoms): 514 to 736 s each on 16 vCPUs (Intel Xeon).", "optB88-vdW single point on a slab in our DFT code, with a search for lower electronic states, 2 runs (96 to 100 atoms): 78 to 294 s each on 16 vCPUs (AMD EPYC, Intel Xeon).", "RPBE single point on a slab in our DFT code, with a search for lower electronic states, 2 runs (96 to 100 atoms): 153 to 205 s each on 16 vCPUs (Intel Xeon).", "searches for saddles and their ends with a learned potential, and not DFT (100 atoms): 39 s on one shared H100.", "rev-vdW-DF2 force constants of an adsorbate by finite differences in our DFT code (100 atoms): 461 s on 16 vCPUs (AMD EPYC)."]}